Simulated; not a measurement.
{"series": "Ti in the voids of amorphous compounds that are half Ta", "what_changes": "the other half", "about": "These values are gathered from the members' own records, and the series may have further members that aren't given here. A pair of members is compared in the methods that have both. The methods disagree on it if two put it in opposite orders, each by more than any stated margin, and it's otherwise too close to tell if one is within that margin. Signs are counted likewise. A percentage is null where the mean size is within the margin. Agreement between methods doesn't show that they're right.", "quantities": [{"quantity": "the mean solution energy of an extra atom that was put into a void, against its element, in eV", "methods_and_checks": ["Plane-wave PAW DFT, on paths that a learned potential proposed, in cells of 100 to 120 atoms that learned potentials quenched. The other methods are single points on them, and PBEsol's and RPBE's are scaled to their own volumes. This missed its check. It rests on three loose measurements of Cu's activation energy, with a mark of 25% on average. The last probably includes the energy of solution, and our mean top over the element is 58% under it. We found no value that we could use for amorphous Ta–N, Ta–Si–N, Ti–Si–N, W–N or a carbide. In 32 scored cases in metallic glasses the same barrier was on average 53% off, and too low in all. So these single hops' barriers and rates shouldn't be taken for those of long-range diffusion. No solution energy was checked. Sites differ, so in nitrides and carbides a case's mean solution energy has a standard error of about 0.24 eV (34% of its typical size), and its mean barrier one of 0.23 eV (18%). In other hosts those are 0.16 eV (26%) and 0.18 eV (16%)."], "members": [{"member": "amorphous TaC", "note": "In 1 of 6 places it took a host atom's site. Its record has doubts on 2 of 6 places.", "r²SCAN": -2.15, "PBEsol": -2.57, "RPBE": -2.01}, {"member": "amorphous Ta₅₀C₂₅N₂₅", "note": "Its record has doubts on 3 of 6 places.", "r²SCAN": -1.28, "PBEsol": -1.6, "RPBE": -1.14}, {"member": "amorphous TaN", "r²SCAN": -1.16, "PBEsol": -1.58, "RPBE": -0.86}, {"member": "amorphous Ta₅₀N₃₂O₁₈", "note": "Its record has doubts on 1 of 6 places.", "r²SCAN": -1.65, "PBEsol": -1.9, "RPBE": -1.17}], "agreement": {"margin": 0.05, "all methods": {"on_each_member's_sign": {"agree": 4, "disagree": 0}, "on_each_pair's_order": {"agree": 4, "disagree": 0, "too_close_to_tell": 2}}, "PBEsol against r²SCAN": {"on_each_member's_sign": {"agree": 4, "disagree": 0}, "on_each_pair's_order": {"agree": 5, "disagree": 0, "too_close_to_tell": 1}, "mean_difference": -0.353, "mean_absolute_difference_as_percent_of_the_mean_size": 22.6, "mean_absolute_difference_in_changes_between_members_as_percent_of_their_mean_size": 18.3}, "RPBE against r²SCAN": {"on_each_member's_sign": {"agree": 4, "disagree": 0}, "on_each_pair's_order": {"agree": 5, "disagree": 0, "too_close_to_tell": 1}, "mean_difference": 0.265, "mean_absolute_difference_as_percent_of_the_mean_size": 17.0, "mean_absolute_difference_in_changes_between_members_as_percent_of_their_mean_size": 35.3}}}, {"quantity": "the mean barrier of the lowest single hop that was found from where it came to rest, in eV", "methods_and_checks": ["Plane-wave PAW DFT, on paths that a learned potential proposed, in cells of 100 to 120 atoms that learned potentials quenched. The other methods are single points on them, and PBEsol's and RPBE's are scaled to their own volumes. This missed its check. It rests on three loose measurements of Cu's activation energy, with a mark of 25% on average. The last probably includes the energy of solution, and our mean top over the element is 58% under it. We found no value that we could use for amorphous Ta–N, Ta–Si–N, Ti–Si–N, W–N or a carbide. In 32 scored cases in metallic glasses the same barrier was on average 53% off, and too low in all. So these single hops' barriers and rates shouldn't be taken for those of long-range diffusion. No solution energy was checked. Sites differ, so in nitrides and carbides a case's mean solution energy has a standard error of about 0.24 eV (34% of its typical size), and its mean barrier one of 0.23 eV (18%). In other hosts those are 0.16 eV (26%) and 0.18 eV (16%)."], "members": [{"member": "amorphous TaC", "note": "In 1 of 6 places it took a host atom's site. Its record has doubts on 2 of 6 places.", "PBEsol": 1.8, "RPBE": 1.66}, {"member": "amorphous Ta₅₀C₂₅N₂₅", "note": "Its record has doubts on 3 of 6 places.", "r²SCAN": 2.17, "PBEsol": 2.15, "RPBE": 2.04}, {"member": "amorphous TaN", "r²SCAN": 1.78, "PBEsol": 1.74, "RPBE": 1.6}, {"member": "amorphous Ta₅₀N₃₂O₁₈", "note": "5 of 6 places gave a value. Its record has doubts on 1 of 6 places.", "r²SCAN": 0.98, "PBEsol": 0.91, "RPBE": 0.84}]}, {"quantity": "the mean energy at that hop's top, against the guest's element, in eV", "methods_and_checks": ["Plane-wave PAW DFT, on paths that a learned potential proposed, in cells of 100 to 120 atoms that learned potentials quenched. The other methods are single points on them, and PBEsol's and RPBE's are scaled to their own volumes. This missed its check. It rests on three loose measurements of Cu's activation energy, with a mark of 25% on average. The last probably includes the energy of solution, and our mean top over the element is 58% under it. We found no value that we could use for amorphous Ta–N, Ta–Si–N, Ti–Si–N, W–N or a carbide. In 32 scored cases in metallic glasses the same barrier was on average 53% off, and too low in all. So these single hops' barriers and rates shouldn't be taken for those of long-range diffusion. No solution energy was checked. Sites differ, so in nitrides and carbides a case's mean solution energy has a standard error of about 0.24 eV (34% of its typical size), and its mean barrier one of 0.23 eV (18%). In other hosts those are 0.16 eV (26%) and 0.18 eV (16%)."]}]}